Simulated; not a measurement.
{"formula": "Ru2Ge3", "space_group": "Pbcn", "property": "doping limits", "method": {"name": "r²SCAN supercells of the charged native defects, at one k-point, corrected for their size, and set against HSE06's band edges, with the energies of some that come near setting a limit from a larger supercell of 160 atoms", "program": "VASP 6.6.1, with our DFT code for the band edges and the permittivity, and pydefect 0.10.1 for the correction", "known_error": "Where two crystals' limits differed by 0.75 eV or more, the one with the lower value had reached the higher measured carrier density in 26 of 26 p-type pairs, mostly against three oxides, and 36 of 47 n-type ones, and in wide gaps the limits can be too hopeful by 0.7 eV or more."}, "notes": ["A limit is the Fermi level at which the first of these native defects costs nothing, and says nothing of whether a dopant dissolves or is shallow.", "The remaining notes are on the crystal's structure and ground state.", "In an intermetallic compound, boride, carbide or silicide of a transition metal, the gap in r²SCAN can be too wide as well as too narrow."], "values": {"host_band_gap_eV": 0.87, "p_type_limit_above_valence_band_eV": -0.46, "n_type_limit_below_conduction_band_eV": 0.06, "growth_for_these_limits": "the best for each doping"}, "structure": {"cell": {"a": 11.462, "b": 9.248, "c": 5.726}, "sites": [["Ru", "4c", 0, 0.0434, 0.25], ["Ru", "4c", 0, 0.5741, 0.25], ["Ru", "8d", 0.2462, 0.1877, 0.2414], ["Ge", "8d", 0.074, 0.2158, 0.9591], ["Ge", "8d", 0.1344, 0.3989, 0.4025], ["Ge", "8d", 0.1749, 0.0666, 0.5878]], "relaxed_in": "r²SCAN", "starting_structure": "a calculated one from the Materials Project"}, "ground_state": {"method": "r²SCAN", "program": "our DFT code", "energy_above_hull_meV_per_atom": 0, "magnetic_order": "none"}, "notes_on_the_results": {"notes": ["The limits are from vacancies of Ru and Ge; interstitial Ru and Ge; the antisites Ru on Ge and Ge on Ru. Net charges are in brackets, with any spin. The elements' usual charges are no guide here, so each is taken with its electrons paired at growing charges of both signs, up to one that is too great for it, and beyond 4 only as far as its ions' full charges lead. Unpaired electrons are tried where one of those states has a level for them. A listed state needn't be the defect's stable one anywhere in the gap, and at a high charge may include carriers that the host traps beside it. A defect that rebuilds its bonds in a way that wasn't calculated may cost less, which would make a limit too hopeful. The supercell has 80 atoms, and its images lie 10.9 Å apart. There, at one mean-value k-point, away from Γ, VASP relaxed 278 defect structures with PBEsol, and then, with r²SCAN, each defect's best at each charge that it held. A relaxation stops, often at its first step in the second functional, once it is predicted to gain under 4 meV more in the first or 8 meV in the second, and that gain is counted. One that runs out of steps may have up to 50 meV left. The size correction (after Kumagai and Oba) uses a static permittivity of 57 to 106 by axis, from our DFT code's perturbation theory with r²SCAN. That functional gives this crystal a direct gap of only 0.53 eV, so the permittivity is a rough one, from a coarse k-mesh that avoids the points of high symmetry.", "Aligned by the mean electrostatic potential, HSE06's valence-band top lies 0.12 eV below r²SCAN's, and its conduction-band bottom 0.21 eV above r²SCAN's, whose gap is 0.54 eV with the supercell's settings. The chemical potentials are bounded by the crystal's competing phases, calculated in our DFT code with r²SCAN at 0 K. Any lower form of its own formula is ignored.", "With r²SCAN, VASP also relaxed the defects that come within 0.2 eV of setting a limit in a larger supercell, of 160 atoms whose images lie 14.7 Å apart, and corrected them likewise. That changed their energies by −0.06 eV for interstitial Ge (4+), +0.06 eV for interstitial Ru (5+, spin 1/2), +0.07 eV for interstitial Ru (4+, spin 1) and −0.10 eV for the Ge vacancy (4−). The results include those changes, while the structures and the other defects' energies are the first cell's. The first cell alone gave a p-type limit of −0.48 eV and an n-type limit of 0.03 eV. In our tests, doubling the cell once more moved such defects' pinning levels by 0.03 eV on average, either way, and by 0.16 at most.", "p-type limit: −0.46 eV, counted from the valence-band top into the gap, and so inside the band. Only with the Fermi level there would interstitial Ge (4+) cost nothing. This is in the growth that favours p-type doping most, with chemical potentials, counted from the elements at 0 K, of 0.00 eV for Ru and −0.54 eV for Ge, in equilibrium with elemental Ru.", "In that growth, with the Fermi level at the valence-band top, the formation energies, in the order in which the donors would pin it, are 1.85 eV for interstitial Ge (4+), 3.07 eV for interstitial Ru (5+, spin 1/2), 2.66 eV for interstitial Ru (4+, spin 1), 4.17 eV for Ge on Ru (5+, spin 1/2), 2.51 eV for interstitial Ru (3+, spin 1/2), 3.42 eV for Ru on Ge (4+), 1.76 eV for the Ru vacancy (2+), 3.95 eV for Ge on Ru (4+), 3.02 eV for Ru on Ge (3+, spin 1/2), 2.59 eV for interstitial Ru (2+), 4.08 eV for Ge on Ru (3+, spin 1/2), 2.83 eV for Ru on Ge (2+, spin 1), 4.08 eV for the Ge vacancy (2+), 4.23 eV for Ge on Ru (2+), 2.33 eV for the Ru vacancy (+, spin 1/2), 2.78 eV for Ru on Ge (+, spin 3/2), 2.81 eV for interstitial Ru (+, spin 1/2), 3.67 eV for the Ge vacancy (+, spin 1/2) and 4.47 eV for Ge on Ru (+, spin 1/2). Where a defect costs more at a greater charge, by these energies it never takes that charge with the Fermi level in the gap. Interstitial Ge (4+) has 5 Ru at 2.41 to 2.82 Å and 4 Ge at 2.51 to 2.94 Å, and one Ge atom has moved 1.3 Å away from it.", "n-type limit: 0.06 eV, counted from the conduction-band bottom into the gap. With the Fermi level there, the Ge vacancy (4−) costs nothing. By HSE06's edges that is too near the edge to tell whether n-type doping is hindered. This is in the growth that favours n-type doping most, with chemical potentials, counted from the elements at 0 K, of −0.82 eV for Ru and 0.00 eV for Ge, in equilibrium with elemental Ge.", "In that growth, with the Fermi level at the conduction-band bottom, the formation energies, in the order in which the acceptors would pin it, are −0.23 eV for the Ge vacancy (4−), 0.76 eV for the Ge vacancy (3−, spin 1/2), 1.26 eV for the Ru vacancy (5−, spin 1/2), 1.08 eV for the Ru vacancy (4−), 0.94 eV for the Ru vacancy (3−, spin 1/2), 0.73 eV for the Ru vacancy (2−), 2.19 eV for Ru on Ge (5−, spin 1/2), 2.27 eV for Ru on Ge (4−, spin 1), 2.53 eV for Ru on Ge (3−, spin 1/2), 1.69 eV for the Ge vacancy (2−), 3.96 eV for Ge on Ru (4−), 3.99 eV for interstitial Ru (4−), 1.19 eV for the Ru vacancy (−, spin 1/2), 3.78 eV for Ge on Ru (3−, spin 1/2), 3.96 eV for interstitial Ru (3−, spin 1/2), 2.94 eV for Ru on Ge (2−, spin 1), 3.15 eV for Ge on Ru (2−), 3.67 eV for interstitial Ru (2−), 2.72 eV for the Ge vacancy (−, spin 3/2), 3.20 eV for Ge on Ru (−, spin 1/2), 3.52 eV for Ru on Ge (−, spin 1/2) and 3.58 eV for interstitial Ru (−, spin 1/2). Where a defect costs more at a greater charge, by these energies it never takes that charge with the Fermi level in the gap. Around the Ge vacancy (4−), its 5 nearest Ru (at first 2.42 to 2.79 Å away) move about 0.05 Å outwards, and its 4 nearest Ge (at first 2.79 to 2.95 Å away) move by 0.1 to 0.4 Å inwards.", "The Ru vacancy (4+), the Ru vacancy (3+), the Ge vacancy (4+), the Ge vacancy (3+), Ru on Ge (6+) and Ru on Ge (5+) are left out, since each doesn't hold that charge here, and takes electrons from the valence band or from distant atoms. Interstitial Ge (2+), interstitial Ge (2−), interstitial Ge (−), Ge on Ru (6−) and Ge on Ru (5−) are left out, since each doesn't hold that charge here, and gives electrons to the conduction band or to distant atoms. Whether a defect holds a charge was tested only in PBEsol or r²SCAN, so a state that is left out might be held with the Fermi level between r²SCAN's band edge and HSE06's. Both limits lie beyond r²SCAN's own band edges, so such a state could pin the Fermi level sooner. A hole or an electron in a wide orbital that is made of a band's own states is taken to move with that band's edge from r²SCAN to HSE06. The formation energies above include that change, which is 0.21 eV for the Ru vacancy (+, spin 1/2), 0.71 eV for the Ge vacancy (2+), 0.59 eV for the Ge vacancy (+, spin 1/2), 0.12 eV for Ge on Ru (5+, spin 1/2), 0.42 eV for the Ru vacancy (4−), 0.21 eV for the Ru vacancy (3−, spin 1/2), 0.62 eV for the Ru vacancy (5−, spin 1/2), 0.24 eV for the Ge vacancy (2−), 0.24 eV for the Ge vacancy (−, spin 3/2), 0.12 eV for the Ge vacancy (3−, spin 1/2), 0.42 eV for interstitial Ru (2−), 0.42 eV for interstitial Ru (4−), 0.42 eV for interstitial Ru (3−, spin 1/2), 0.42 eV for Ge on Ru (2−), 0.83 eV for Ge on Ru (4−), 0.21 eV for Ge on Ru (−, spin 1/2) and 0.62 eV for Ge on Ru (3−, spin 1/2)."]}, "run_times": {"this_property": ["Our DFT code, r²SCAN single point (40 atoms, 16 k-points): 32 s on 4 vCPUs (AMD EPYC).", "Our DFT code, HSE06 single point with band energies (40 atoms, 16 k-points, bands at 4 k-points): 6.2 min on 32 vCPUs (AMD EPYC).", "Our DFT code, r²SCAN single point with band energies (40 atoms, 32 k-points, bands at 4 k-points): 18 s on 16 vCPUs (AMD EPYC).", "Our DFT code, r²SCAN DFPT permittivity and Born charges with their ground state (40 atoms, 16 k-points): 25 min on 16 vCPUs (AMD EPYC).", "Our DFT code, r²SCAN DFPT Γ-point phonons with their ground state (40 atoms, 16 k-points): 6.5 h on 16 vCPUs (AMD EPYC).", "pydefect, finite-size charge corrections, 340 runs: 2 to 4 s each on 4 vCPUs, summing to 12 min.", "Its runs, timed or not, include those on the perfect crystal, and any on an element, but not those behind its hull of competing phases."]}}